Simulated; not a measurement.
{"formula": "MnFe2Zn6", "space_group": "C2/m", "property": "electric field gradients and quadrupole couplings", "method": {"name": "r²SCAN", "program": "dft", "known_error": "In our tests on 74 crystals, none a known magnet or with a U, 83 quadrupole couplings lay typically 10% from the measured ones, but small ones can be far off, and in four salts with nearly degenerate d orbitals Fe's Mössbauer splittings were mostly 1.6 to 3 times too large."}, "notes": ["The gradients are for atoms at rest. Vzz is the tensor's principal value of largest size. A coupling is the size of eQVzz/h, for the isotope's tabulated quadrupole moment Q (Stone, IAEA, INDC(NDS)-0833, 2021). A site's number counts its element's sites in the structure's order.", "The gradients are those of the magnetic state, whose order, uneven filling of the orbitals or slight distortion can give a site a gradient or an asymmetry that the structure's symmetry forbids. Where it makes a site's atoms differ, the largest is given. An NQR line leaves out the hyperfine field of that order, which would split it.", "The remaining notes are on the crystal's structure and ground state.", "r²SCAN puts the magnetic metals Cr, Fe and Co too low in energy beside many of their compounds, so one that has been made can seem unstable, most of all where that element is among its competing phases.", "r²SCAN can give a metal moments that are too large, or that the real one lacks, and can choose the wrong order."], "caution": "Some of these results are doubtful; see the notes after them.", "structure": {"cell": {"a": 9.069, "b": 4.194, "c": 7.774, "beta": 125.24}, "sites": [["Mn", "2a", 0, 0, 0], ["Fe", "4i", 0.2239, 0, 0.9017], ["Zn", "4i", 0.1065, 0, 0.4401], ["Zn", "4i", 0.3334, 0, 0.3192], ["Zn", "4i", 0.4412, 0, 0.7815]], "relaxed_in": "r²SCAN", "starting_structure": "a calculated one from the Alexandria database"}, "values": {"sites": {"Mn": {"Vzz_1e21_V_per_m2": -6.32, "asymmetry": 0.33, "Vzz_axis": "along a (towards a neighbouring Fe)", "isotope": "55Mn", "quadrupole_coupling_size_MHz": 50.4, "highest_NQR_line_MHz": 14.8}, "Fe": {"Vzz_1e21_V_per_m2": 3.52, "asymmetry": 0.18}, "Zn1": {"Vzz_1e21_V_per_m2": -2.81, "asymmetry": 0.03, "isotope": "67Zn", "quadrupole_coupling_size_MHz": 8.3, "highest_NQR_line_MHz": 2.49}, "Zn2": {"Vzz_1e21_V_per_m2": 2.68, "asymmetry": 0.62, "isotope": "67Zn", "quadrupole_coupling_size_MHz": 7.91, "highest_NQR_line_MHz": 2.23}, "Zn3": {"Vzz_1e21_V_per_m2": 1.54, "asymmetry": 0.44, "isotope": "67Zn", "quadrupole_coupling_size_MHz": 4.54, "highest_NQR_line_MHz": 1.31}}}, "ground_state": {"method": "r²SCAN", "program": "dft", "energy_above_hull_meV_per_atom": 60, "magnetic_order": "ferromagnetic"}, "notes_on_the_results": {"notes": ["By Löwdin's projections, Mn's d orbitals hold 5.83 electrons, and dxy + dx²−y² − (dxz + dyz)/2 − dz² is −0.14, with z along the axis of Vzz. These counts move charge from anions to cations, so they compare only between sites with like neighbours, and to about 0.03 electron. A positive imbalance makes Vzz more positive, but uneven p orbitals, which aren't counted, often outweigh it.", "At Fe, Zn1, Zn2 and Zn3, a coarser mesh of k-points may change the gradient by up to a quarter, or by 0.04 × 10²¹ V/m² where it is small."]}, "run_times": {"this_property": ["r²SCAN single point with electric field gradients, 2 runs (9 atoms, spin-polarised): 77 s (1,536 k-points) and 2.8 min (3,600 k-points) on 16 vCPUs (AMD EPYC).", "r²SCAN single point (9 atoms, 768 k-points, spin-polarised): 48 s on 16 vCPUs (AMD EPYC).", "Together these used 78 vCPU-minutes."]}}